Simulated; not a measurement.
{"step": "Ni(CH3CH(CH2)CH3)(tmeda)Cl* → Ni(tmeda)Cl* + CH3CH(CH2)CH3*", "abbreviations": {"CH3CH(CH2)CH3": "isobutyl, C4H9", "tmeda": "tetramethylethylenediamine, C6H16N2"}, "face": "NiAl(100)", "about": "Part of a network of reactions for the thermal atomic layer deposition of NiAl on itself. The slab was cut from the crystal at rev-vdW-DF2's lattice (a = 2.881 Å), and is 8.6 Å thick, with its lowest 57% of atoms held and Al outermost. In rev-vdW-DF2 its surface energy is 26% above that of the lowest face that was tried, (110), at chemical potentials midway between those of the film's equilibria with its two neighbouring solids. In rev-vdW-DF2's tests of this slab with Cl, CO and an adatom, a finer k-mesh than the energies' moved an energy of adsorption by up to 0.02 eV (1.4%), a wider cell (where the site was the same) by 0.007 eV (0.4%), and more held layers by 0.03 eV (1.9%), where the percentages are of those energies' mean size.", "method": "Plane-wave PAW DFT in our DFT code. rev-vdW-DF2 made the structures and vibrations, from starts that learned potentials proposed, and r²SCAN+rVV10, optB88-vdW and RPBE are single points on those structures. optB88-vdW is close kin to rev-vdW-DF2, so their agreement shows little, and RPBE has no dispersion, so it binds large fragments too weakly. A star marks what is adsorbed. Each fragment is alone in its cell on a clean face, where a film that grows is crowded and rough. Energies are electronic, with no zero-point energy unless they say so. The slab is Al72Ni54, with its lowest 72 atoms held, in a cell of 1.49 nm² by 27.5 Å, with a dipole correction. Its k-mesh is 2×2 shifted for structures and 3×3 shifted for energies, which are extrapolated from a Gaussian smearing of 0.2 eV. Each energy had a search for lower electronic states. rev-vdW-DF2's also tested for a magnet, and the other methods have spin only where it found one. Wavenumbers are with the slab held still, so by the reduced mass the stretch of a bond to one of its atoms is too low, by up to about half where that atom is much the lighter. Reactants and products are each at their lowest found, and apart, from runs that aren't among those timed here. Atoms count as bonded within 1.22 times the sum of their covalent radii plus 0.1 Å, and hollows of different stacking aren't told apart.", "search": "The learned potential PET-MAD began 36 scans and 80 guesses with the bonds half made, and refined the lowest, which it also tried at 24 other places. Another learned potential climbed from 32 copies of the lowest tops. DFT tried 5 of the lowest paths, and a lower one may exist. Moves between sites and conformers are taken to be faster than the step. One calculator jumped between all these structures, which is the likely cause of any warning on its trajectory's energy.", "known_errors": ["Against 15 barriers of small molecules on Ru, Rh, Ir and NiAl, derived from measurements (three are those of functionals that match molecular beams, one of them RPBE), the mean absolute error was 0.41 eV (46% of the mean size) in rev-vdW-DF2, 0.50 (55%) in r²SCAN+rVV10, 0.35 (39%) in optB88-vdW and 0.16 (18%) in RPBE. On average rev-vdW-DF2 put the 7 from the gas 0.56 eV (77%) too low, the 5 splittings on the surface 0.29 eV (31%) too low and the 3 recombinations 0.28 eV (22%) too high. In rev-vdW-DF2, 29 differences between them of over 0.2 eV (0.87 on average) were 58% off, and 86% had the right sign. So rev-vdW-DF2 missed our pass mark (0.2 eV and 25%, with differences under 50% off and 85% right in sign). RPBE met it. Trends between faces are barely tested. No measured case had a halogen, a precursor or a large ligand, or was on Mo or a silicide.", "In all 26 whole reactions that were checked against tabulated enthalpies (of metal halides, carbonyls and RuO₄), all four methods put the way from the gaseous precursor to the film too far uphill, by a mean 1.6 to 1.9 eV a molecule (47% to 57% of the mean size). Their spread doesn't show this error, and how it's shared among the steps is unknown.", "A random 162 steps were searched again on PET-MAD alone, about three times as hard and from another seed. In rev-vdW-DF2 its top was over 0.1 eV lower (about 14% of a typical barrier) in 24, and that much higher in 11. Only 10 of the lower ones were converged saddles that lead to the products, and those were at most 0.5 eV lower.", "As a test of the program alone, VASP made r²SCAN+rVV10 single points on the same structures for 1099 steps of smaller fragments without spin. Its barriers differed from our DFT code's by a mean 0.004 eV (0.6% of their mean size), and by at most 0.03."], "outcome": "On the lowest proposed path DFT found no saddle, and its start relaxed straight to the products. The top is no stationary point: DFT relaxed it with its reacting coordinates held where PET-MAD's path was highest, and with springs on any other bond within the adsorbate that was about to part. Its distances from the slab were held too, as a first relaxation slid away from that point or was otherwise unsound.", "top_above_the_reactants_eV": {"rev-vdW-DF2": 0.25, "r²SCAN+rVV10": -0.39, "optB88-vdW": 0.22, "RPBE": 0.2, "range": "0.64 eV, 242% of their mean size (0.64 eV without RPBE)"}, "reaction_energy_eV": {"rev-vdW-DF2": -3.24, "r²SCAN+rVV10": -3.36, "optB88-vdW": -3.19, "RPBE": -3.21, "range": "0.17 eV, 5% of their mean size (0.17 eV without RPBE)", "signs": "agree"}, "rates": {"about": "By transition-state theory, at kT/h over the highest in free energy of the top and the two sides, with no tunnelling, diffusion or count of equivalent paths. Where two fragments meet, a constant is per site, and is to be multiplied by both coverages. The adsorbate's atoms vibrate harmonically on a rigid slab, with imaginary modes and those under 50 cm⁻¹ raised to that, which understates the entropy of what is loosely bound.", "°C": [200, 300, 400], "forward": {"rev-vdW-DF2_zero_point_change_to_the_top_eV": 0.0, "rev-vdW-DF2_prefactor_over_the_top_at_300_°C_per_s": "1.8e+12", "log10_rate_constant_per_s": {"rev-vdW-DF2": [9.6, 10.0, 10.4], "r²SCAN+rVV10": [13.0, 13.1, 13.1], "optB88-vdW": [9.8, 10.3, 10.6], "RPBE": [10.1, 10.5, 10.7], "range": [3.4, 3.1, 2.7], "range_without_RPBE": [3.4, 3.1, 2.7]}}, "backward": {"rev-vdW-DF2_zero_point_change_to_the_top_eV": 0.01, "rev-vdW-DF2_prefactor_over_the_top_at_300_°C_per_s": "2.7e+12", "log10_rate_constant_per_s": {"rev-vdW-DF2": [-24.9, -18.3, -13.8], "r²SCAN+rVV10": [-22.7, -16.3, -11.9], "optB88-vdW": [-24.1, -17.7, -13.2], "RPBE": [-24.1, -17.7, -13.2], "range": [2.2, 2.0, 1.9], "range_without_RPBE": [2.2, 2.0, 1.9]}}}, "in_rev-vdW-DF2": {"apart": {"Ni(CH3CH(CH2)CH3)(tmeda)Cl*": "Ni to 2 Al; Cl to 2 Al", "Ni(tmeda)Cl*": "Ni to 4 Al and 1 Ni; N to 1 Al; Cl to 1 Al", "CH3CH(CH2)CH3*": "C to 1 Al"}, "along_the_path": {"top": {"eV_against_the_top_on_the_structures_mesh": 0.0, "parting_Ni1–C2_Å": 2.33, "bonded": "C to 1 Al; Cl to 1 Al"}, "after": {"eV_against_the_top_on_the_structures_mesh": -3.0, "parting_Ni1–C2_Å": 4.41, "bonded": "Ni to 4 Al; C to 1 Al; Cl to 1 Al"}}, "at_the_top": {"bonds_to_the_slab_Å": {"C2–Al(s)": [2.07], "Cl39–Al(s)": [2.31]}, "own_bonds_Å": {"Ni1–C2": 2.33, "Ni1–H4": 1.68, "C2–C5": 1.54, "C5–C7": 1.53, "C5–C11": 1.53, "Ni1–N19": 2.08, "C15–N19": 1.48, "N19–C20": 1.48, "N19–C24": 1.48, "C24–C27": 1.51, "Ni1–N30": 2.07, "C27–N30": 1.49, "N30–C31": 1.48, "N30–C35": 1.48, "Ni1–Cl39": 2.41}, "bader_charge_e": -0.96, "bader_charges_e": {"Ni1": 0.54, "C2": -0.64, "C5": 0.09, "C7": 0.01, "C11": 0.0, "C15": 0.28, "N19": -0.93, "C20": 0.3, "C24": 0.31, "C27": 0.31, "N30": -0.93, "C31": 0.31, "C35": 0.27, "Cl39": -0.79}, "work_function_eV": {"clean": 4.24, "with_it": 2.66}, "moment_of_the_cell_μB": 1.03, "largest_move_of_a_slab_atom_Å": 0.21, "wavenumbers_cm-1": "28 34 51 56 66 69 83 95 100 124 130 144 151 170 205 206 215 223 225 228 232 252 272 286 289 294 301 341 375 390 392 409 435 444 457 481 520 585 665 755 784 803 889 922 926 929 932 943 981 987 997 1027 1042 1058 1070 1075 1104 1119 1138 1162 1163 1191 1193 1216 1223 1261 1261 1266 1287 1313 1332 1355 1364 1365 1378 1382 1406 1407 1411 1416 1418 1420 1423 1430 1434 1439 1441 1442 1445 1449 1454 1457 2717 2779 2800 2865 2879 2882 2888 2890 2898 2910 2948 2952 2969 2970 2977 2990 3002 3004 3008 3016 3027 3029 3038 3048 3063", "structure_Å": "Ni1 0.00 0.00 3.22; C2 2.05 -0.41 2.20; H3 1.92 -1.50 2.30; H4 1.10 0.11 1.96; C5 2.99 0.19 3.26; H6 2.42 0.32 4.21; C7 4.16 -0.75 3.56; H8 4.80 -0.35 4.36; H9 4.79 -0.87 2.66; H10 3.84 -1.76 3.85; C11 3.55 1.57 2.91; H12 2.79 2.26 2.55; H13 4.04 2.02 3.79; H14 4.35 1.46 2.15; C15 -2.83 1.10 3.48; H16 -3.69 1.32 4.14; H17 -2.49 2.04 3.01; H18 -3.14 0.40 2.69; N19 -1.72 0.51 4.26; C20 -1.32 1.47 5.32; H21 -0.98 2.40 4.85; H22 -2.17 1.69 5.99; H23 -0.49 1.06 5.91; C24 -2.19 -0.76 4.87; H25 -2.78 -1.29 4.10; H26 -2.87 -0.56 5.72; C27 -1.02 -1.61 5.31; H28 -0.45 -1.11 6.11; H29 -1.38 -2.58 5.71; N30 -0.09 -1.83 4.18; C31 1.19 -2.34 4.72; H32 1.01 -3.24 5.34; H33 1.86 -2.63 3.90; H34 1.67 -1.57 5.33; C35 -0.63 -2.84 3.24; H36 0.12 -3.04 2.46; H37 -1.54 -2.48 2.75; H38 -0.84 -3.79 3.76; Cl39 0.13 2.25 2.36; Al(s) 2.44 -0.22 0.18; Al(s) 0.25 1.94 0.08"}}, "notes": ["Whatever has over nine atoms other than H is in a wider cell than the rest. Each energy is taken against its own cell's clean slab.", "Past the top further bonds part, to give Ni(tmeda)* + CH3CH(CH2)CH3* + Cl*, so the path doesn't end at the equation's products, and any backward rate follows only from detailed balance.", "In r²SCAN+rVV10 the top lies below the reactants or the products, so the barrier is only the rise to the higher of those."], "run_times": ["a search for a fragment's poses with the learned potential PET-MAD (165 atoms): 1,853 s on 16 vCPUs (Intel Xeon).", "a search for a step's saddles with the learned potential PET-MAD (165 atoms): 8,648 s on 16 vCPUs (Intel Xeon).", "rev-vdW-DF2 search for a saddle and its ends in our DFT code, with the learned potential PET-MAD choosing the steps, 2 runs (165 atoms): 2,850 to 5,759 s each on 16 vCPUs (AMD EPYC).", "rev-vdW-DF2 relaxation of a slab in our DFT code (126 atoms): 69 s on 16 vCPUs (Intel Xeon).", "rev-vdW-DF2 single point on a slab in our DFT code, with a search for lower electronic states, 2 runs (126 atoms): 41 to 721 s each on 16 vCPUs (AMD EPYC).", "r²SCAN+rVV10 single point on a slab in our DFT code, with a search for lower electronic states (126 atoms): 311 s on 16 vCPUs (Intel Xeon).", "optB88-vdW single point on a slab in our DFT code, with a search for lower electronic states (126 atoms): 259 s on 16 vCPUs (Intel Xeon).", "RPBE single point on a slab in our DFT code, with a search for lower electronic states (126 atoms): 196 s on 16 vCPUs (Intel Xeon).", "searches for saddles and their ends with a learned potential, and not DFT (165 atoms): 14 s on one shared H100.", "rev-vdW-DF2 relaxation of a held top in our DFT code, with the learned potential PET-MAD choosing the steps (165 atoms): 379 s on 16 vCPUs (Intel Xeon).", "rev-vdW-DF2 single point on a slab in our DFT code, with a search for lower electronic states (165 atoms): 288 s on 32 vCPUs (AMD EPYC).", "r²SCAN+rVV10 single point on a slab in our DFT code, with a search for lower electronic states (165 atoms): 739 s on 32 vCPUs (AMD EPYC).", "optB88-vdW single point on a slab in our DFT code, with a search for lower electronic states (165 atoms): 261 s on 32 vCPUs (AMD EPYC).", "RPBE single point on a slab in our DFT code, with a search for lower electronic states (165 atoms): 233 s on 32 vCPUs (AMD EPYC).", "rev-vdW-DF2 force constants of an adsorbate by finite differences in our DFT code, 7 runs (165 atoms): 1,357 to 7,141 s each on 16 vCPUs (AMD EPYC, Intel Xeon)."]}